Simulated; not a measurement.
{"formula": "Mn3CuN", "space_group": "Pm-3m", "property": "dilute substitutional solute", "of": {"solute": "Si"}, "method": {"name": "r²SCAN supercell, relaxed in a fixed cell and corrected for its strain", "program": "dft", "known_error": "In pure non-magnetic metals, plain r²SCAN missed 22 measured heats of solution by 0.13 eV on average and up to 0.5, 32 changes of volume by 0.6 Å³ and up to 3.8, with transition metals' the worst, and 18 bindings with a vacancy by 0.07 eV and up to 0.2, and all three heats at saturation were 0.3 to 0.7 eV too high; no compound was checked; no magnet was checked in this functional."}, "notes": ["One atom of Si took the place of one of Cu or Mn or N in a ferromagnetic supercell of 60 atoms that repeats every 9.6 Å, and the atoms were relaxed in the fixed cell. Each of three unlike sites was calculated.", "The remaining notes are on the crystal's structure and ground state.", "r²SCAN can give a metal moments that are too large, or that the real one lacks, and can choose the wrong order.", "r²SCAN's large moments on Mn made several metals' volumes over 5% too large in our tests."], "caution": "Some of these results are doubtful; see the notes after them.", "structure": {"cell": {"a": 3.936}, "sites": [["Mn", "3c", 0, 0.5, 0.5], ["Cu", "1a", 0, 0, 0], ["N", "1b", 0.5, 0.5, 0.5]], "relaxed_in": "r²SCAN", "starting_structure": "a calculated one from the Materials Project"}, "values": {"replaces": "Cu", "heat_of_solution_from_its_element_eV": 0.04, "chemical_potential_of_the_replaced_atom_for_that_heat_from_its_element_eV": 0.0, "heat_of_solution_at_saturation_eV": 1.65, "change_of_volume_Å3_per_solute_atom": 1.8, "solute_moment_μB": -0.2}, "ground_state": {"method": "r²SCAN", "program": "dft", "energy_above_hull_meV_per_atom": 24, "magnetic_order": "ferromagnetic", "kind_of_order_is_decided_in_this_method": false}, "notes_on_the_results": {"notes": ["Its heat of solution on Cu is 0.04 eV, counted from Si (space group Fd-3m). By these energies the host lies above a mixture of other phases, and so can't grow in equilibrium. The conditions that those would set stand in for its growth, with a chemical potential, counted from the element at 0 K, of 0.00 eV for Cu. The heat would be 1.43 eV on Mn and 3.04 eV on N. At saturation the heat on Cu is 1.65 eV, with chemical potentials, counted from the elements at 0 K, of −1.62 eV for Si and 0.00 eV for Cu, in equilibrium with solid Mn₂Cu from our own calculations, solid MnCu₄ (structure by analogy), solid Mn₃N₂ from the Materials Project and solid MnSiN₂ from our own calculations. That heat depends on how stable solid Mn₂Cu, solid MnCu₄ and solid MnSiN₂ really are, for which only a predicted structure was used. The higher the heat at saturation, the less dissolves. The host lies 24 meV per atom above its competing phases of other formulas, and is taken as level with them for the chemical potentials, which is a convention: setting them by the host and some of those phases could move a heat by many times that much.", "With the Si on Cu, relaxing moves the nearest atoms: 12 Mn by 0.01 Å outwards. The Si stays on the site, and as nearest neighbours has 12 Mn at 2.80 Å. By the cell's stress and the host's bulk modulus, each atom of Si would swell the crystal by 1.8 Å³, or 15% of a mean atom's volume. The Si has a moment of 0.19 μB, against the host's. It changes the crystal's net moment by +0.08 μB.", "On Mn the Si would change the volume by −3.4 Å³, has next to no moment, and has 2 N at 1.89 Å. On N it would change the volume by +9.3 Å³, ends 2.23 Å off the site, has a moment of 0.15 μB against the host's, and has 4 Mn at 2.23 to 2.40 Å and 2 Cu at 2.29 Å.", "No site between the atoms was calculated. Each cell was relaxed again after the Si had been pushed 0.3 Å off its place, so that no symmetry could hold it. That lowered the cell's energy by 1.58 eV for the lone Si on N, and the results above are for that form. A lower form may still have been missed. Zero-point motion and the entropy of vibrations are left out.", "The remaining notes are on the crystal's structure and ground state.", "Learned potentials relaxed some other structures of this formula and put them higher, and DFT didn't calculate them, so one may still be lower.", "The magnetic order is undecided, since the lowest states are too close to rank with confidence."]}, "run_times": {"this_property": ["Choice of a supercell: 3 s on 16 vCPUs (AMD EPYC).", "r²SCAN single point, 3 runs (5 atoms, 2,592 k-points, spin-polarised): 62 to 68 s each on 4 vCPUs (AMD EPYC), summing to 3.3 min.", "r²SCAN single point, 4 runs (60 atoms, 6×6×6 k-mesh, spin-polarised): 4.6 to 11 min each on 16 vCPUs (AMD EPYC), summing to 30 min.", "r²SCAN relaxation in a fixed cell, 10 runs (60 atoms, 3×3×3 k-mesh, spin-polarised): from 66 s (4 steps) to 12 min (24 steps) on 16 vCPUs (AMD EPYC), summing to 29 min.", "Together these used 16 vCPU-hours.", "Its runs, timed or not, include those on the perfect crystal, but not any shared ones behind its elements' energies and its competing phases."]}}